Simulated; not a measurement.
{"formula": "LaCeBr6", "space_group": "Amm2", "property": "effective masses", "method": {"name": "r²SCAN+rVV10 without spin–orbit coupling or phonons, as the bare bands' conductivity masses, averaged over each edge's carriers at 300 K", "program": "The DFT code and BoltzTraP2 26.3.1"}, "notes": ["The layers lie in the ab plane.", "A carrier's mass is the harmonic mean over directions.", "The distance to the next band is the least at one k-point, among the states within 0.1 eV of the edge.", "The masses are averaged over magnetic domains.", "The moments are held in their order, which a real crystal may have lost at 300 K. Another order, even of nearly the same energy, can halve or double a heavy mass.", "Values are capped at 50 mₑ. A heavier mass is only rough, and the interpolation's noise can make it far too light.", "The magnetic cell is 4 times as large as the crystal's primitive cell. That folds the bands, so the next band can be the same one, brought from another wavevector.", "The remaining notes are on the crystal's structure and ground state.", "r²SCAN leaves the 4f electron of trivalent Ce at the Fermi level, which can make an insulator a metal. A partly filled 4f shell has several states in r²SCAN, and a calculation can end in one that is up to 0.1 eV per atom above the lowest.", "r²SCAN+rVV10 can choose the wrong magnetic order, or give one to a crystal that really has none."], "caution": "Some of these results are doubtful; see the notes after them.", "structure": {"cell": {"a": 9.235, "b": 4.221, "c": 12.494}, "sites": [["La", "2a", 0, 0, 0], ["Ce", "2b", 0.5, 0, 0.4889], ["Br", "2a", 0, 0, 0.6671], ["Br", "2b", 0.5, 0, 0.8247], ["Br", "4c", 0.1872, 0, 0.3879], ["Br", "4c", 0.3153, 0, 0.1011]], "relaxed_in": "r²SCAN+rVV10", "starting_structure": "a calculated one from the Open Quantum Materials Database"}, "values": {"electron_mass_mₑ": "over 50", "electron_masses_by_direction_mₑ": {"along b": "over 50", "along c": "over 50", "along a": "over 50"}, "electron_mass_within_layers_mₑ": "over 50", "electron_density_of_states_mass_mₑ": 28, "effective_density_of_conduction_states_at_300_K_per_cm3": 3.8e+21, "distance_to_the_next_conduction_band_of_its_spin_eV": 0.0, "hole_mass_mₑ": "over 50", "hole_masses_by_direction_mₑ": {"along b": "over 50", "along c": "over 50", "along a": "over 50"}, "hole_mass_within_layers_mₑ": "over 50", "hole_density_of_states_mass_mₑ": 26, "effective_density_of_valence_states_at_300_K_per_cm3": 3.3e+21, "distance_to_the_next_valence_band_of_its_spin_eV": 0.0}, "ground_state": {"method": "r²SCAN+rVV10", "program": "dft", "energy_above_hull_meV_per_atom": 10, "magnetic_order": "antiferromagnetic", "kind_of_order_is_decided_in_this_method": false}, "notes_on_the_results": {"notes": ["Electrons: 250 mₑ along b, 730 along c and 5200 along a, with a harmonic mean of 530. Within the layers the mass runs from 250 mₑ along b to 5200 along a, with a harmonic mean of 470. Their density-of-states mass, with all bands and valleys, is 28.4 mₑ. Two bands of one spin meet at the edge, to within 5 meV.", "Holes: 330 mₑ along b, 2100 along c and over 100000 along a, with a harmonic mean of 850. Within the layers the mass runs from 330 mₑ along b to over 100000 along a, with a harmonic mean of 650. Their density-of-states mass, with all bands and valleys, is 26.0 mₑ. Two bands of one spin meet at the edge, to within 5 meV.", "The gap of these bands, 1.05 eV, is well under HSE06's, 3.81, so their edges may be other states than the real ones, or have other shapes.", "The conduction band may be cerium's 4f, which r²SCAN misplaces.", "The remaining notes are on the crystal's structure and ground state.", "The magnetic order is undecided, since the states that were compared may fill their orbitals differently.", "Beside the open 4f shell of trivalent Ce, the gap in r²SCAN+rVV10 usually opens at the 4f levels, and one of this size was typically a third of HSE06's in our tests."], "on_the_method": {"known_error": "We have no test on magnets or on bands as narrow as its electrons' and holes', whose masses depend strongly on the functional, and whose real carriers often hop as small polarons."}}, "run_times": {"this_property": ["r²SCAN+rVV10 single point with band energies, 7 runs (32 atoms, 60 k-points, spin-polarised): from 2.5 min (bands at 1 k-point) to 20 min (bands at 160 k-points) on 16 vCPUs (Intel Xeon), summing to 58 min.", "BoltzTraP2, band interpolation and Boltzmann transport (32 atoms, 16 bands, 24 irreducible k-points): 4 s on 4 vCPUs (Intel Xeon).", "Together these used 15 vCPU-hours."]}}